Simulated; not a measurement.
{"formula": "Sc6IrO12", "space_group": "R-3", "property": "electronic permittivity and Born charges", "method": {"name": "HSE06 perturbation theory, with the ions held, on the structure from r²SCAN, in its magnetic order and averaged over that order's domains", "program": "dft", "known_error": "In our tests of HSE06 on 15 magnetic insulators, beside four in which it gave no value or didn't finish, the electronic permittivity was typically 6% from the measured one, and no crystal's mean error was much over 10%, except in two compounds of Eu, whose values were 20 and 51% too high, but no tested crystal had a moment on a 4d or 5d metal."}, "notes": ["The indices and the reflectance, at normal incidence, hold well below the gap and above the vibrations, and the polarisability is by Clausius and Mossotti's relation. A single permittivity is a mean over directions, and the single index and the reflectance follow from the mean electronic permittivity. The principal indices are listed lowest first, and the birefringence is their spread.", "Tensors have x along a and y in the plane of a and b, and a Born tensor is that of the atom at its site's listed position, with a row for each direction of the field. An element's sites are numbered in the structure's order.", "The structure's stability wasn't tested in HSE06.", "The values leave out spin–orbit coupling.", "The remaining notes are on the crystal's structure and ground state.", "With spin–orbit coupling a gap in r²SCAN is usually too narrow, so it needn't be nearer the real one than the gap without.", "The magnetic orders were compared without spin–orbit coupling, which is strong on Ir, and can change which is lowest.", "r²SCAN can choose the wrong magnetic order, or give one to a crystal that really has none."], "caution": "Some of these results are doubtful; see the notes after them.", "structure": {"cell": {"a": 9.237, "c": 8.721}, "sites": [["Sc", "18f", 0.0343, 0.2498, 0.64], ["Ir", "3a", 0, 0, 0], ["O", "18f", 0.0271, 0.188, 0.8815], ["O", "18f", 0.0252, 0.2177, 0.3953]], "relaxed_in": "r²SCAN", "starting_structure": "a calculated one from the Alexandria database"}, "values": {"electronic_permittivity": 5.24, "refractive_index": 2.29, "principal_refractive_indices": [2.248, 2.309, 2.309], "birefringence": 0.061, "reflectance_below_the_gap": 0.154, "electronic_polarisability_Å3_per_formula_unit": 30.0, "electronic_permittivity_tensor": [[5.33, 0, 0], [0, 5.33, 0], [0, 0, 5.05]], "born_charges_e": [{"site": "Sc", "mean": 4.06, "tensor": [[3.98, 0.4, -0.25], [0.26, 4.22, -0.69], [-0.46, 0.2, 3.98]]}, {"site": "Ir", "mean": 7.41, "tensor": [[7.9, -0.22, 0], [0.22, 7.9, 0], [0, 0, 6.43]]}, {"site": "O1", "mean": -2.61, "tensor": [[-1.97, 0.96, -0.3], [0.88, -3.24, 1.06], [-0.48, 1.41, -2.62]]}, {"site": "O2", "mean": -2.68, "tensor": [[-2.91, -0.33, -0.2], [-0.18, -2.71, 0.04], [0.02, -0.2, -2.43]]}]}, "ground_state": {"method": "r²SCAN", "program": "dft", "energy_above_hull_meV_per_atom": 4, "magnetic_order": "antiferromagnetic"}, "notes_on_the_results": {"notes": ["Where the gap without exact exchange is narrow or closed, as it is here, HSE06's electronic permittivity can be far off.", "The remaining notes are on the crystal's structure and ground state.", "The ground state's band edges weren't searched for again with spin–orbit coupling, so its gap with that may be too wide.", "Without a U, the gap in r²SCAN of a compound with moments on an open d shell can be several times too narrow."]}, "run_times": {"this_property": ["HSE06 single point (38 atoms, 24 k-points, spin-polarised): 13 min on 16 vCPUs (AMD EPYC).", "HSE06 DFPT permittivity and Born charges with their ground state (38 atoms, 24 k-points, spin-polarised): 93 min on 32 vCPUs (AMD EPYC).", "Together these used 53 vCPU-hours."]}}